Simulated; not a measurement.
{"formula": "MgIr2Sn", "space_group": "P4/mmm", "property": "Mössbauer parameters", "of": {"nucleus": "119Sn"}, "method": {"name": "r²SCAN", "program": "dft", "known_error": "In our tests its isomer shifts missed 27 measured ones by 0.12 mm/s on average, and its splittings were typically a quarter off, and too large for tin(II)."}, "notes": ["The parameters are for atoms at rest. Velocities are for the γ ray of 23.87 keV. The splitting has the sign of eQVzz, for the excited level's tabulated quadrupole moment Q of −132 mb (Stone, IAEA, INDC(NDS)-0833, 2021).", "The isomer shift is against CaSnO₃ or SnO₂, from the density at the nucleus by a straight line that is fitted to the measured shifts of 27 sites. How well it ranks similar crystals hasn't been tested.", "Spin–orbit coupling is left out, which can move the gradients at and beside Ir and Sn. In our tests it moved some heavy elements' by next to nothing, and Bi's in Bi₂Se₃ by over half."], "caution": "The crystal's structure or ground state is in some doubt; see the notes after the results.", "values": {"sites": {"Sn": {"isomer_shift_mm_per_s": 1.1, "quadrupole_splitting_mm_per_s": -0.17, "Vzz_1e21_V_per_m2": 2.09, "asymmetry": 0, "Vzz_axis": "along c"}}}, "structure": {"cell": {"a": 4.28, "c": 3.445}, "sites": [["Mg", "1a", 0, 0, 0], ["Ir", "2e", 0, 0.5, 0.5], ["Sn", "1c", 0.5, 0.5, 0]], "relaxed_in": "r²SCAN", "starting_structure": "a calculated one from the Open Quantum Materials Database"}, "ground_state": {"method": "r²SCAN", "program": "dft", "energy_above_hull_meV_per_atom": 25, "magnetic_order": "none"}, "notes_on_the_results": {"notes": ["By Löwdin's projections, Sn's valence shell holds 1.34 s and 2.98 p electrons, of which the p orbital along the axis of Vzz holds 0.91 electrons, and the two across it 1.03 each on average. These counts move charge from anions to cations, so they compare only between sites with like neighbours, and to about 0.03 electron. In our tests an imbalance of under 0.2 electron followed the gradient poorly. In a few test crystals an s electron was worth about +3.6 mm/s of shift, and a p electron −0.4.", "The remaining notes are on the crystal's structure and ground state.", "Another structure of this formula, one from the Materials Project in space group Fm-3m, lies 6 meV per atom below the crystal."]}, "run_times": {"this_property": ["r²SCAN single point with electric field gradients (4 atoms, 15,548 k-points): 22 s on 16 vCPUs (AMD EPYC).", "r²SCAN single point with electric field gradients (4 atoms, 6,300 k-points): 18 s on 4 vCPUs (AMD EPYC).", "r²SCAN single point (4 atoms, 3,146 k-points): 20 s on 4 vCPUs (AMD EPYC).", "Together these used 8.4 vCPU-minutes."]}}